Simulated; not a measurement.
{"formula": "VAl3", "space_group": "I4/mmm", "property": "a structure, formation energy and energy above competing phases from up to four learned potentials", "method": {"name": "a look by learned potentials, starting from the crystal as relaxed in r²SCAN", "program": "UPET 0.3.1; MACE 0.3.16; ASE 3.30", "run_in": "the learned potential PET-OMATPES", "as_run": ["Learned potentials relaxed the crystal again, with its symmetry kept, so the structure and all values here come from their relaxations and not from DFT's. They give no moments and no gap. This is PET-OMATPES's structure."], "in_general": "Up to four learned potentials, and not DFT, relax the crystal, its elements and its likeliest competing phases: PET-MAD 1.6 and PET-OMATPES, which learned r²SCAN, and PET-OMat and MACE-MPA-0, which learned PBE. The first that suits it gives the values. None has dispersion or tells magnetic orders apart. For nine in ten dense, nonmagnetic crystals, volume was within 1% of r²SCAN's, and energy above competing phases within 25 meV per atom. ASE relaxes each structure, and our own scripts compare their energies. A gas is taken as a solid, with a fixed correction to r²SCAN's gas in the potentials that learned that functional."}, "notes": ["potential | learned from | space group | volume (Å³ per atom) | formation energy (eV per atom) | height above the lowest mixture (meV per atom)", "Fixed settings of the potentials' relaxations of a crystal and its competing phases, unless a run says otherwise: BFGS moves the atoms and the cell together, in steps of up to 0.15 Å, until the forces are under 0.003 eV/Å or ten energies in a row lie within 0.04 meV per atom. It stops after 300 steps, or fewer in a cell of over 20 atoms, and has then settled only if its energy moved by under 2 meV per atom in the last fifth of those steps."], "caution": "Some of these results are doubtful; see the notes after them.", "structure": {"cell": {"a": 3.744, "c": 8.24}, "sites": [["V", "2a", 0, 0, 0], ["Al", "2b", 0, 0, 0.5], ["Al", "4d", 0, 0.5, 0.25]], "relaxed_in": "r²SCAN", "starting_structure": "a calculated one from the Materials Project"}, "values": {"volume_in_a_learned_potential_at_its_own_relaxed_structure_in_Å³_per_atom": 14.44, "formation_energy_in_a_learned_potential_at_its_own_relaxed_structures_in_eV_per_atom": -0.35, "energy_above_competing_phases_in_a_learned_potential_at_its_own_relaxed_structures_in_meV_per_atom": -105}, "notes_on_the_results": {"notes": ["Learned potentials relaxed the crystal again, with its symmetry kept, so the structure and all values here come from their relaxations and not from DFT's. They give no moments and no gap. This is PET-OMATPES's structure.", "Relaxed VAl₃: space group I4/mmm, 4 atoms in the primitive cell, 14.44 Å³ per atom, 3.79 g/cm³", "{\"group\": \"I4/mmm\", \"cell\": {\"a\": 3.743, \"c\": 8.246}, \"sites\": [[\"V\", \"2a\", 0, 0, 0], [\"Al\", \"2b\", 0, 0, 0.5], [\"Al\", \"4d\", 0, 0.5, 0.25]]}", "Neighbours: V has 12 Al (4 at 2.65 and 8 at 2.78 Å) [cuboctahedron]. Al1 has 4 V at 2.65 Å and 8 Al at 2.78 Å [cuboctahedron]. Al2 has 8 Al (4 at 2.65 and 4 at 2.78 Å) and 4 V at 2.78 Å [cuboctahedron]. The shortest V–V distance is 3.74 Å.", "PET-OMATPES | r²SCAN | I4/mmm | 14.44 | −0.350 | −105", "PET-OMat | PBE | I4/mmm | 14.72 | −0.284 | −80", "MACE-MPA-0 | PBE | I4/mmm | 14.23 | −0.265 | −46", "Each potential's energies are on its own scale. It relaxed the elements too, and the listed phases that were likeliest to compete: 11 compounds of other formulas. In PET-OMATPES the energy above these competing phases is −105 meV per atom, which is the height above the mixture.", "PET-MAD is left out, since it learned from calculations without spin. Given the above, the following numbers count as no result, and can be far off. PET-MAD gave a volume of 14.40 Å³ per atom, a formation energy of −0.330 eV per atom and a height of −100 meV per atom above the lowest mixture.", "In PET-OMATPES, the lowest mixture is 62% V₃Al₇ (from Alexandria, space group C2/m) and 38% VAl₅ (from Alexandria, space group P6_322), by atoms. In PET-OMat and MACE-MPA-0, it is 74% V₂Al₅ (structure by analogy, space group P4/mbm) and 26% V₄Al₂₃ (from the Materials Project, space group P6_3/mmc), by atoms. In PET-MAD, it is 70% V₃Al₇ (from Alexandria, space group C2/m) and 30% V₇Al₄₅ (from the Materials Project, space group C2/m), by atoms.", "Relaxing the crystal took 4 steps in PET-OMATPES (from PET-OMat's result), 6 steps in PET-OMat and 6 steps in MACE-MPA-0."]}, "run_times": {"this_calculation": ["The learned potentials MACE-MPA-0, PET-MAD, PET-OMat and PET-OMATPES, relaxation in each, 16 runs: from 16 s (1 atom) to 71 s (54 atoms) on 4 vCPUs, summing to 10 min."]}}